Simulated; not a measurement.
{"guest": "H", "face": "Ru(0001)", "about": "H on the face and between the atoms under it. That bears on whether it gathers at the face of a growing film of Ru, or is buried in it. The face was cut from the crystal with a = 2.71, c = 4.28 Å.", "coverage": "6 H atoms in the cell, or 10.5 on each nm². One goes under the face while the others stay on their sites.", "method": "Plane-wave PAW DFT in VASP 6.6.1, with its usual datasets at 450 eV. rev-vdW-DF2 made the structures, from the proposals of the learned potential PET-MAD. RPBE, BEEF-vdW and r²SCAN+rVV10 are single points on those, with all lengths scaled to each one's own lattice. The face is an ideal one, in a small cell with no other defect, and energies are electronic unless they say otherwise. The slab is Ru54, 10.6 Å thick with its lowest 18 atoms held, in a cell of 0.57 nm² by 24.2 Å. Its k-mesh is 3×3 for structures and 4×4 shifted for energies, which are extrapolated from a Gaussian smearing of 0.2 eV, and have a dipole correction. The slab's runs have no spin, and each state was tested for a magnet from one start in rev-vdW-DF2. Against rev-vdW-DF2's, lengths are +0.9% in RPBE, +0.8% in BEEF-vdW, -0.3% in r²SCAN+rVV10. A depth is measured from the surface that a ball of radius 4 Å traces as it rolls over the film's nuclei. An atom is on the face where that is negative, shallow down to 2.15 Å, and deep from there to 4.3 Å.", "search": "PET-MAD relaxed 64 layers on the lone atom's sites, and DFT 3 of them. The layer is the lowest whose atoms all stay apart and on the face. The atom that goes under is PET-MAD's most weakly bound, among those whose removal moves no other by over 0.9 Å, if there are any. PET-MAD relaxed 480 starts of that atom, on the face and under it, and found 54 minima that leave the other atoms on their sites. DFT relaxed the lowest few of each zone, and also started in up to three shallow holes where PET-MAD has no minimum. A zone's state is the lowest that ended there. Any structure in which whole planes of the film had slid was set aside, even if lower, since these values are for the unfaulted film. PET-MAD then tried 96 bands between near minima, and 48 pushes of the atom. A top is the highest saddle that DFT converged on the lowest route that was found between two states, and was followed down on both sides. A route may begin at any site on the face whose depth is less than −0.8 Å, since moves along the face are taken to be easier. A lower state or route may exist, and a hop this near the face needn't have the bulk's barrier.", "known_errors": ["Our check against measurements, mostly quoted ones, had only lone atoms in pure metals, with no halogen and only two on a lattice site. It added the interstitials' zero-point energies. For the deepest H's energy against the enthalpy of solution in the bulk, in 14 cases (H), rev-vdW-DF2 was off by a mean 0.11 eV (24% of their mean size), and by 21% in the changes between them, which met our mark. The first figure is 42% in RPBE, 52% in BEEF-vdW and 23% in r²SCAN+rVV10. For the face's state against the deepest, beside the enthalpy of segregation, in 15 cases (C, S, Si and H), rev-vdW-DF2 was off by a mean 0.29 eV (23% of their mean size), and by 56% in the changes between them, which missed our mark. The first figure is 25% in RPBE, 25% in BEEF-vdW and 30% in r²SCAN+rVV10. Those on a lattice site were off by 0.70 eV (50%) and 0.75 eV (79%), against measurements that we had marked beforehand as weak.", "For the barriers against measured ones, most of which are of diffusion in the bulk and were set beside the inner hop's, in 15 cases (C, H, N and O), rev-vdW-DF2 was off by a mean 0.24 eV (18% of their mean size), and by 34% in the changes between them, which missed our mark. The first figure is 17% in RPBE, 19% in BEEF-vdW and 19% in r²SCAN+rVV10.", "In random samples, the differences between a case's states and tops moved by a mean 0.01 eV (1% of their mean size) and at most 0.10 eV, in 174 cases, with two more k-points each way in rev-vdW-DF2. Lone atoms' formation energies then moved by a mean 0.01 eV (1% of their mean size) and at most 0.14 eV, in 171 cases. The Bader charges' grid wasn't tested.", "Our DFT code, a second code with its own datasets, differed on the energies between states and tops by a mean 0.02 eV (1% of their mean size) and at most 0.14 eV, in 122 cases, and in r²SCAN+rVV10 by a mean 0.02 eV (1% of their mean size) and at most 0.15 eV, in 122 cases. It didn't repeat the formation energies.", "On lattice sites, a larger slab moved those differences in rev-vdW-DF2 by a mean 0.11 eV (13% of their mean size) and at most 0.53 eV, in 18 cases, and the formation energies by a mean 0.09 eV (5% of their mean size) and at most 0.59 eV, in 20 cases.", "Between the atoms, a larger slab moved those differences in rev-vdW-DF2 by a mean 0.08 eV (4% of their mean size) and at most 0.37 eV, in 9 cases, and the formation energies by a mean 0.05 eV (4% of their mean size) and at most 0.20 eV, in 9 cases.", "With three times the starts, on the same potential, 1 of 119 states and 1 of 15 tops were new or over 0.05 eV lower."], "states": {"on the face": {"mean_formation_energy_eV": {"from": "½ H2, in the gas", "rev-vdW-DF2": -0.55, "RPBE": -0.41, "BEEF-vdW": -0.36, "r²SCAN+rVV10": -0.63, "range": "0.27 eV, 55% of their mean size", "signs": "agree"}, "in_rev-vdW-DF2": {"depth_Å": -1.4, "height_over_the_clean_face's_outermost_atoms_Å": 1.11, "nearest_neighbours_Å": {"Ru": [1.88, 1.88, 1.94]}, "nearest_other_guest_Å": 2.72, "bader_charge_e": -0.22, "largest_move_of_a_film_atom_Å": 0.05, "strain_energy_of_the_film_without_its_guests_on_the_structures_mesh_eV": 0.07, "wavenumbers_cm-1": "687 846 1143", "it_and_its_neighbours_Å": "H 0.00 0.00 1.11; Ru 1.31 0.79 0.02; Ru -0.03 -1.54 0.02; Ru -1.38 0.80 0.00; H 2.65 -3.11 1.10; H 1.33 2.37 1.10; H 4.02 -0.74 1.10; H -1.38 -2.34 1.10; H 4.05 2.35 1.11"}}, "shallow": {"energy_over_that_on_the_face_eV": {"rev-vdW-DF2": 0.88, "RPBE": 0.82, "BEEF-vdW": 0.82, "r²SCAN+rVV10": 0.9, "range": "0.08 eV, 9% of their mean size", "signs": "agree"}, "in_rev-vdW-DF2": {"depth_Å": 0.49, "height_over_the_clean_face's_outermost_atoms_Å": -0.75, "nearest_neighbours_Å": {"Ru": [1.82, 1.85, 1.85, 2.05, 2.06, 2.07]}, "nearest_other_guest_Å": 2.4, "bader_charge_e": -0.17, "largest_move_of_a_film_atom_Å": 0.12, "strain_energy_of_the_film_without_its_guests_on_the_structures_mesh_eV": 0.31, "wavenumbers_cm-1": "739 1012 1070", "it_and_its_neighbours_Å": "H 0.00 0.00 -0.75; Ru -0.02 -1.61 0.09; Ru 1.43 0.83 0.07; Ru -1.46 0.82 0.04; Ru 1.36 -0.77 -2.09; Ru -1.37 -0.77 -2.08; Ru -0.01 1.60 -2.07; H -0.04 -3.15 1.15; H -1.39 2.36 1.12; H 1.33 -0.76 1.10; H 4.06 -2.31 1.12; H 1.37 2.36 1.14"}}, "deep": {"energy_over_that_on_the_face_eV": {"rev-vdW-DF2": 0.92, "RPBE": 0.85, "BEEF-vdW": 0.85, "r²SCAN+rVV10": 0.94, "range": "0.09 eV, 10% of their mean size", "signs": "agree"}, "in_rev-vdW-DF2": {"depth_Å": 2.89, "height_over_the_clean_face's_outermost_atoms_Å": -3.16, "nearest_neighbours_Å": {"Ru": [1.91, 1.91, 1.92, 1.95, 1.95, 1.96]}, "nearest_other_guest_Å": 4.56, "bader_charge_e": -0.17, "largest_move_of_a_film_atom_Å": 0.07, "strain_energy_of_the_film_without_its_guests_on_the_structures_mesh_eV": 0.2, "wavenumbers_cm-1": "868 958 970", "it_and_its_neighbours_Å": "H 0.00 0.00 -3.16; Ru 0.00 -1.60 -4.21; Ru 1.38 0.80 -4.21; Ru -1.38 0.80 -4.22; Ru -1.38 -0.78 -2.04; Ru -0.01 1.59 -2.04; Ru 1.38 -0.79 -2.02; H -1.39 -0.77 1.11; H 1.34 -2.35 1.12; H -0.03 1.59 1.11; H 2.71 0.01 1.13; H -4.05 -2.35 1.14"}}}, "barriers": {"rates": "By transition-state theory for one atom, at kT/h over the highest in free energy of the top and the two states, with no tunnelling or count of equivalent paths. Only that atom vibrates, harmonically and as in rev-vdW-DF2, with modes under 50 cm⁻¹ raised to that. At a top it has the two modes across its own motion.", "°C": [200, 300, 400], "from the face to the shallow state": {"route": "PET-MAD's route has 2 saddles, of which DFT tried the highest 2. DFT tried the tops of 3 routes.", "inward": {"barrier_eV": {"rev-vdW-DF2": 0.94, "RPBE": 0.87, "BEEF-vdW": 0.87, "r²SCAN+rVV10": 0.96, "range": "0.09 eV, 10% of their mean size"}, "rev-vdW-DF2_zero_point_change_to_the_top_eV": -0.03, "rev-vdW-DF2_prefactor_at_300_°C_per_s": "9.4e+12", "log10_rate_constant_per_s": {"rev-vdW-DF2": [3.3, 5.0, 6.2], "RPBE": [4.0, 5.6, 6.7], "BEEF-vdW": [4.0, 5.6, 6.7], "r²SCAN+rVV10": [3.0, 4.8, 6.1], "range": [1.0, 0.8, 0.6]}}, "outward": {"barrier_eV": {"rev-vdW-DF2": 0.06, "RPBE": 0.06, "BEEF-vdW": 0.05, "r²SCAN+rVV10": 0.06, "range": "0.01 eV, of values near zero"}, "rev-vdW-DF2_zero_point_change_to_the_top_eV": -0.04, "rev-vdW-DF2_prefactor_at_300_°C_per_s": "9.9e+12", "log10_rate_constant_per_s": {"rev-vdW-DF2": [12.8, 12.9, 12.9], "RPBE": [12.8, 12.9, 12.9], "BEEF-vdW": [12.8, 12.9, 13.0], "r²SCAN+rVV10": [12.8, 12.8, 12.9], "range": [0.0, 0.1, 0.1]}}, "top_in_rev-vdW-DF2": {"depth_Å": 0.45, "height_over_the_clean_face's_outermost_atoms_Å": -0.73, "nearest_neighbours_Å": {"Ru": [1.81, 1.83, 1.85, 2.06, 2.08, 2.09]}, "nearest_other_guest_Å": 2.74, "bader_charge_e": -0.17, "largest_move_of_a_film_atom_Å": 0.12, "strain_energy_of_the_film_without_its_guests_on_the_structures_mesh_eV": 0.29, "wavenumbers_cm-1": "1047 1103", "it_and_its_neighbours_Å": "H 0.00 0.00 -0.73; Ru -0.02 -1.63 0.06; Ru 1.43 0.83 0.08; Ru -1.47 0.81 0.04; Ru 1.35 -0.78 -2.08; Ru -1.38 -0.78 -2.08; Ru -0.02 1.59 -2.07; H -0.02 -3.17 1.15; H -1.39 2.35 1.12; H 1.84 -0.45 1.25; H 4.05 -2.31 1.12; H 1.37 2.34 1.14"}, "minima_on_its_two_sides_in_rev-vdW-DF2": {"outer": {"is": "with a further guest on another site", "depth_Å": 0.43, "eV_against_the_top_on_the_structures_mesh": -0.08}, "inner": {"is": "shallow", "depth_Å": 0.48, "eV_against_the_top_on_the_structures_mesh": -0.06}}}, "from the shallow state to the deep state": {"route": "PET-MAD's route has 6 saddles, of which DFT tried the highest 4. DFT tried the tops of 2 routes.", "inward": {"no_single_barrier_or_rate": "On PET-MAD the route passes a minimum 0.8 eV under this state, at a depth of -1.3 Å, from which it has to climb 1.5 eV. If it is that deep, it would hold the atom, and the top's height wouldn't give the time that this way takes.", "top_over_this_state_eV": {"rev-vdW-DF2": 0.67, "RPBE": 0.67, "BEEF-vdW": 0.66, "r²SCAN+rVV10": 0.72, "range": "0.06 eV, 9% of their mean size"}}, "outward": {"barrier_eV": {"rev-vdW-DF2": 0.64, "RPBE": 0.63, "BEEF-vdW": 0.63, "r²SCAN+rVV10": 0.68, "range": "0.05 eV, 8% of their mean size"}, "rev-vdW-DF2_zero_point_change_to_the_top_eV": 0.05, "rev-vdW-DF2_prefactor_at_300_°C_per_s": "9.0e+12", "log10_rate_constant_per_s": {"rev-vdW-DF2": [5.5, 6.9, 7.8], "RPBE": [5.7, 7.0, 7.9], "BEEF-vdW": [5.7, 7.0, 7.9], "r²SCAN+rVV10": [5.2, 6.5, 7.5], "range": [0.5, 0.5, 0.4]}}, "top_in_rev-vdW-DF2": {"depth_Å": 1.75, "height_over_the_clean_face's_outermost_atoms_Å": -2.02, "nearest_neighbours_Å": {"Ru": [1.67, 1.67, 1.67]}, "nearest_other_guest_Å": 3.5, "bader_charge_e": -0.18, "largest_move_of_a_film_atom_Å": 0.11, "strain_energy_of_the_film_without_its_guests_on_the_structures_mesh_eV": 0.45, "wavenumbers_cm-1": "1792 1797", "it_and_its_neighbours_Å": "H 0.00 0.00 -2.02; Ru -1.45 -0.82 -2.07; Ru -0.01 1.67 -2.07; Ru 1.45 -0.84 -2.05; H -1.38 -0.76 1.11; H 1.31 -2.35 1.12; H -0.03 1.57 1.11; H 2.69 0.04 1.12; H 0.01 4.68 1.15"}, "minima_on_its_two_sides_in_rev-vdW-DF2": {"outer": {"is": "shallow", "depth_Å": 0.47, "eV_against_the_top_on_the_structures_mesh": -0.68}, "inner": {"is": "deep", "depth_Å": 2.88, "eV_against_the_top_on_the_structures_mesh": -0.63}}}}, "doubts": ["Some of these results are doubtful; see the notes after them."], "notes_on_the_results": {"doubts": ["The state on the face isn't the lowest that was found. A structure with a further guest on another site lies 0.06 eV lower, in rev-vdW-DF2 on the structures' mesh, and such structures weren't sought for themselves.", "The top before the shallow state is mainly a motion of other atoms than the one that goes in, so its prefactors are rough."]}, "run_times": ["rev-vdW-DF2 single points on a crystal at several volumes in VASP (2 atoms): 370 s on 16 vCPUs (AMD EPYC).", "RPBE single points on a crystal at several volumes in VASP (2 atoms): 45 s on 16 vCPUs (AMD EPYC).", "BEEF-vdW single points on a crystal at several volumes in VASP (2 atoms): 384 s on 16 vCPUs (AMD EPYC).", "r²SCAN+rVV10 single points on a crystal at several volumes in VASP (2 atoms): 132 s on 16 vCPUs (AMD EPYC).", "a search with the learned potential PET-MAD, 9 runs (54 to 60 atoms): 23 to 2,755 s each on 16 vCPUs (AMD EPYC, Intel Xeon).", "rev-vdW-DF2 relaxation of a slab in VASP, with the learned potential PET-MAD choosing the steps, 24 runs (54 to 60 atoms): 647 to 4,254 s each on 16 vCPUs (AMD EPYC, Intel Xeon).", "rev-vdW-DF2 single point on a slab in VASP, with Bader's charges by critic2, 10 runs (54 to 60 atoms): 494 to 946 s each on 16 vCPUs (AMD EPYC, Intel Xeon).", "RPBE, BEEF-vdW and r²SCAN+rVV10 single points on a slab in VASP, 6 runs (54 to 60 atoms): 2,408 to 3,623 s each on 16 vCPUs (AMD EPYC, Intel Xeon).", "rev-vdW-DF2 test for spin in VASP (54 atoms): 2,623 s on 16 vCPUs (AMD EPYC).", "rev-vdW-DF2 test for spin, force constants of a guest, and single point without it in VASP, 5 runs (60 atoms): 2,428 to 4,050 s each on 16 vCPUs (AMD EPYC, Intel Xeon).", "rev-vdW-DF2 search for a saddle in VASP, with the learned potential PET-MAD choosing the steps, 9 runs (60 atoms): 1,757 to 2,548 s each on 16 vCPUs (AMD EPYC, Intel Xeon).", "rev-vdW-DF2 relaxations from a saddle's two sides in VASP, with the learned potential PET-MAD choosing the steps, 2 runs (60 atoms): 1,954 to 3,739 s each on 16 vCPUs (AMD EPYC, Intel Xeon).", "rev-vdW-DF2 relaxation of a molecule, and its single points in four functionals, in VASP (2 atoms): 132 s on 16 vCPUs (AMD EPYC)."]}